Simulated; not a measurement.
{"formula": "NaLaFeWO6", "space_group": "P2_1", "property": "magnetic ordering temperature, exchange couplings and magnons", "method": {"name": "r²SCAN+U (U = 2.5 eV on Fe and 3 eV on W) fit to collinear orders' energies, with a classical Monte Carlo", "program": "The DFT code and UppASD 6.0.2", "known_error": "On oxides and fluorides with a U it was mostly too low, and came within a quarter of the measured ordering temperature for 7 of 9 in our first test but only 1 of 11 in a second, where it gave 0.1 to 2 times the measured one, and it was far too high for a ferromagnetic iodide."}, "notes": ["The couplings are from the energies of collinear orders, with the relaxed crystal held. 21 runs were made, in cells of up to 40 atoms. The k-meshes have 16 to 36 points.", "The Curie–Weiss temperature is much rougher than an ordering temperature, and can have the wrong sign where couplings compete.", "A coupling's neighbours are the number of such pairs that an atom of its first site has, on average.", "With the same couplings, quantum spins S would have mean-field and Curie–Weiss temperatures (S + 1)/S times as large as these classical ones.", "With a U the couplings and magnons may still be too strong. Classical spins order too low, which can hide that in the temperature.", "The values leave out spin–orbit coupling.", "The remaining notes are on the crystal's structure and ground state.", "In our tests on oxides, the gap in r²SCAN with a U missed measured ones by 0.5 eV on average, and was about as often too wide as too narrow.", "With spin–orbit coupling a gap in r²SCAN+U is usually too narrow, so it needn't be nearer the real one than the gap without.", "r²SCAN+U can choose the wrong magnetic order, or give one to a crystal that really has none."], "caution": "Some of these results are doubtful; see the notes after them.", "values": {"neel_temperature_K": 11, "mean_field_temperature_K": 17, "curie_weiss_temperature_K": -25, "model_keeps_the_order": true, "magnon_bandwidth_meV": 2.6, "mean_spins_with_what_they_induce_μB": {"Fe": 4.0}, "chief_couplings": [{"pair": "Fe–Fe", "distance_Å": 5.52, "neighbours": 2, "spins": "opposed", "J_meV": -0.86}, {"pair": "Fe–Fe", "distance_Å": 5.52, "neighbours": 2, "spins": "parallel", "J_meV": -0.28}, {"pair": "Fe–Fe", "distance_Å": 5.59, "neighbours": 2, "spins": "opposed", "J_meV": -0.02}, {"pair": "Fe–Fe", "distance_Å": 5.62, "neighbours": 2, "spins": "parallel", "J_meV": -0.18}, {"pair": "Fe–Fe", "distance_Å": 5.62, "neighbours": 4, "spins": "half opposed", "J_meV": -0.09}, {"pair": "Fe–Fe", "distance_Å": 7.82, "neighbours": 2, "spins": "opposed", "J_meV": -0.66}, {"pair": "Fe–Fe", "distance_Å": 7.94, "neighbours": 2, "spins": "opposed", "J_meV": -1.08}]}, "structure": {"cell": {"a": 5.594, "b": 5.629, "c": 7.818, "beta": 90.08}, "sites": [["Na", "2a", 0.2411, 0, 0.4997], ["La", "2a", 0.2555, 0.9378, -0.0006], ["Fe", "2a", 0.2506, 0.47, 0.2545], ["W", "2a", 0.2489, 0.4728, 0.7312], ["O", "2a", 0.0198, 0.777, 0.2804], ["O", "2a", 0.0629, 0.7508, 0.718], ["O", "2a", 0.1717, 0.4879, 0.9963], ["O", "2a", 0.3349, 0.4523, 0.507], ["O", "2a", 0.4556, 0.2117, 0.8018], ["O", "2a", 0.485, 0.1786, 0.1981]], "relaxed_in": "r²SCAN+U (U = 2.5 eV on Fe and 3 eV on W)", "starting_structure": "a calculated one from the Materials Project"}, "ground_state": {"method": "r²SCAN+U", "program": "dft", "energy_above_hull_meV_per_atom": 0, "magnetic_order": "antiferromagnetic"}, "notes_on_the_results": {"notes": ["They are fitted to E = −Σ J e·e over pairs of unit vectors, so a positive J favours parallel spins. There are 8 couplings, out to 7.9 Å, which take in those of longer bonds. The fit has no separate term for one bond within that reach, at 7.94 Å, so its coupling is either missing or taken in by others. The fit misses the energies by 0.01 meV per spin, where those energies span 5.4 meV per spin.", "All of one atom's couplings add up to: Fe +4.31 meV. In such a sum each counts as positive where it favours this order. In the model, parallel spins lie 5.4 meV per spin above this order, with the structure held.", "In the model this order is stable against every small turn, so no spiral, canting or other order lies lower.", "The order's stiffness depends on distant couplings, which stand in for all longer ones, so the Monte Carlo's figure is rough.", "The magnons are from linear spin-wave theory without anisotropy, and long waves travel at 1.5 km/s. But the long waves depend too much on distant couplings for that to be given as a value.", "The remaining notes are on the crystal's structure and ground state.", "The lowest calculated mixture of competing phases rests on the fitted energy of Fe, with which that metal's compounds are usually off by 0.1 eV for each of its atoms, and seldom by over 0.3. Alloys and other metal-rich compounds of Fe are left out in r²SCAN+U, and one of them might lower the mixture.", "The ground state's band edges weren't searched for again with spin–orbit coupling, so its gap with that may be too wide."]}, "run_times": {"this_property": ["r²SCAN+U single point, 20 runs (spin-polarised): from 17 s (20 atoms, 36 k-points) to 43 s (40 atoms, 16 k-points) on 16 vCPUs (AMD EPYC), summing to 11 min.", "r²SCAN+U single point (20 atoms, 36 k-points, spin-polarised): 38 s on 4 vCPUs (AMD EPYC).", "UppASD, classical Heisenberg Monte Carlo temperature scan with the model's ground state and spin waves (4 spins and 32 couplings per cell, supercells of some thousands of spins): 35 s on 16 vCPUs (AMD EPYC).", "Together these used 3.0 vCPU-hours."]}}